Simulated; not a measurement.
{"material": "amorphous SiO₂/largely crystalline HfO₂ with an oxide layer of 75% Th and 25% Mo", "family": "dipole layers between amorphous silica and largely crystalline hafnia", "design": {"dopant": "Mo", "codopant": "Th", "share": 75}, "added_cations_1e14_per_cm2": {"Mo": 1.81, "Th": 5.44}, "method": "Learned potentials made this structure. NEP89 quenched the two films, and PET-MAD relaxed them, and then, with every mass set to 25 u, melted the middle of the stack at 5000 K, held it at 3200 K for 4.5 ps, cooled it to 1400 K in 9 ps and then to 100 K, and relaxed it. r²SCAN at 500 eV (PAW, Γ point, dipole correction) then relaxed it for up to 12 steps, towards 0.12 eV/Å. Atoms tagged 0 stayed where the potentials put them, and those tagged 2 moved as one body. The undoped stacks' and crystalline oxides' values were calculated beforehand in the DFT code, with the same PAW files. A threshold shift is the vacuum step of a blank, which is the same stack with a layer of HfO₂, less this stack's.", "check_against_measurements": "This method missed its check: for six elements, differences between mean shifts were 0.32 V off, where 0.25 was allowed and predicting no change gives 0.44. That supports a large change's direction, and not its size. The other quantities are unchecked. No measured shift was compared for Mo. No measured shift was compared for Th.", "limits": "There is no silicon channel, gate metal or fixed charge, and the layer was put at the interface by hand. The potentials have no explicit long-range electrostatics. PET-MAD's energies favour large dipoles more than r²SCAN's do, so it probably exaggerates differences between layers. The slab's free faces can set its gap. The melt's height is fixed by an assumed volume for each oxide, which the added thickness mostly repeats.", "note": "This is one small glass. Its step scatters from glass to glass by 0.6 to 1.2 V, depending on the layer, so only the mean of many is a prediction. A state's shares are as the DFT code divides it among the atoms, and another division would give other shares.", "zero_of_the_shifts": "The blank only adds HfO₂ to HfO₂, which should shift nothing, yet its vacuum step lies 0.26 ± 0.05 V from that of the stack with no layer, for an unknown cause. So the zero of these shifts is unsure by about that much, and those from the blank were mostly more negative than the measured ones.", "threshold_shift_of_all_cells_V": {"mean": -0.302, "standard_error": 0.068, "cells": 125, "mean_from_the_stack_with_no_layer": -0.033}, "r2SCAN": {"vacuum_step_hafnia_less_silica_eV": -1.76, "slab_gap_eV": 2.712, "highest_filled_state_shares": {"Si": 0.01, "O": 0.92, "Hf": 0.01, "Th": 0.06, "Mo": 0.0}, "lowest_empty_state_shares": {"Si": 0.01, "O": 0.38, "Hf": 0.02, "Th": 0.02, "Mo": 0.57}, "threshold_shift_V": 0.217, "largest_force_left_eV_per_angstrom": 0.457, "dopants": {"Mo": {"effective_coordination_number": 4.68, "oxygen_bond_angstrom": 1.84, "share_of_its_oxygens_on_Si": 0.2, "share_of_its_oxygens_on_Hf": 0.2}, "Th": {"effective_coordination_number": 5.05, "oxygen_bond_angstrom": 2.298, "share_of_its_oxygens_on_Si": 0.41, "share_of_its_oxygens_on_Hf": 0.37}}, "Si_O_Si_bridges": 40, "oxygens_on_one_Si": 16, "O_O_bonds": 0}, "structure_from_the_learned_potentials": {"cell_angstrom": [10.5, 10.5, 30.0], "elements": "Si O Si Si Si O O O O Si O O Si O O O O O Si O O Si O O Si Si O Si O Si O O O O Si O O Si O Si O O O Si Si O Si Si Si O Si O O O Si O O O O O O O O Si O O O O O Si O O Hf O Hf O O O O O O Hf O O O Hf Hf O Hf O O Hf Hf Hf O O Hf O Hf O O Hf Hf Hf O Hf O O O Hf O O Hf Hf Hf O O O O O O Hf O O Hf O O O O O O O O O O Hf O O Hf Hf O O O O O Th O O Th Th Mo Th Th O O O O O Th O O O O Mo O O O O O O", "tags": "00001001110001000001110011011001110110111000011011000011100110111100100022121212221221212222211121112112212222112212212112211122222111111211111111111111111111111111111111", "positions_angstrom": [[8.664, 9.329, 6.222], [10.185, 8.838, 6.162], [7.684, 6.596, 6.076], [7.259, 2.282, 8.501], [4.849, 9.358, 11.705], [2.057, 10.131, 6.144], [5.978, 1.662, 7.708], [0.358, 4.89, 9.869], [4.441, 0.586, 18.641], [2.822, 2.396, 9.045], [9.453, 3.037, 5.229], [3.985, 9.291, 7.619], [4.941, 5.082, 6.249], [9.966, 10.205, 9.646], [10.035, 4.465, 7.478], [1.264, 8.725, 8.207], [8.048, 9.364, 7.742], [1.68, 3.224, 8.275], [7.469, 8.053, 8.542], [3.439, 5.956, 12.313], [3.672, 7.343, 9.727], [1.858, 9.777, 12.295], [6.226, 5.941, 5.732], [8.746, 0.332, 5.612], [5.275, 4.394, 9.178], [4.245, 6.541, 11.051], [8.416, 2.32, 7.386], [9.179, 0.845, 10.493], [4.186, 3.22, 9.292], [5.539, 1.998, 6.162], [4.389, 0.881, 5.892], [8.05, 8.679, 13.12], [10.475, 7.608, 10.259], [7.884, 1.429, 9.707], [3.386, 0.126, 6.933], [2.355, 1.99, 10.519], [7.523, 6.312, 14.418], [2.026, 5.938, 6.096], [1.174, 6.035, 14.097], [2.862, 0.542, 18.039], [6.784, 3.749, 9.06], [6.88, 1.986, 5.239], [7.811, 8.13, 5.474], [4.512, 8.522, 8.92], [0.859, 4.606, 8.392], [10.233, 2.047, 10.875], [1.183, 2.074, 11.599], [1.22, 8.806, 6.586], [7.55, 10.186, 12.916], [5.236, 5.393, 10.44], [9.922, 4.499, 5.849], [8.8, 5.603, 5.453], [1.813, 5.718, 7.697], [5.887, 7.891, 8.401], [5.993, 6.913, 17.792], [1.134, 3.584, 15.15], [5.157, 7.716, 11.872], [4.932, 5.23, 7.852], [3.539, 5.602, 5.63], [1.719, 9.512, 10.696], [3.478, 9.627, 12.54], [0.9, 5.006, 5.332], [4.759, 9.629, 10.108], [0.573, 8.972, 9.681], [7.852, 7.784, 10.055], [7.051, 6.153, 18.78], [4.967, 3.49, 5.938], [1.839, 7.519, 5.843], [0.922, 8.844, 13.192], [8.409, 1.913, 5.815], [7.998, 6.759, 7.69], [3.024, 1.074, 8.176], [6.19, 5.225, 23.246], [7.302, 3.475, 22.955], [0.328, 10.497, 20.414], [10.024, 10.473, 22.758], [5.569, 1.627, 15.914], [7.633, 1.726, 24.769], [8.361, 3.019, 19.677], [4.824, 1.723, 24.721], [10.022, 3.468, 22.753], [3.526, 10.472, 24.344], [0.812, 3.295, 19.154], [2.054, 10.472, 22.952], [7.304, 10.477, 22.956], [0.64, 3.128, 17.115], [0.939, 1.722, 23.234], [2.946, 9.673, 17.164], [0.94, 8.722, 23.237], [2.382, 8.723, 24.767], [2.381, 1.725, 24.76], [8.778, 3.472, 24.342], [0.94, 5.221, 23.235], [5.33, 3.575, 20.589], [3.464, 2.682, 20.296], [9.165, 5.508, 20.225], [6.191, 8.727, 23.244], [2.461, 1.888, 17.247], [7.593, 6.839, 20.702], [9.734, 4.546, 17.426], [4.774, 10.475, 22.761], [0.212, 6.998, 20.147], [7.977, 4.332, 18.277], [8.778, 10.475, 24.344], [7.635, 5.224, 24.771], [9.985, 3.558, 20.649], [10.076, 1.723, 24.714], [4.825, 5.224, 24.72], [2.053, 6.972, 22.953], [6.188, 1.726, 23.244], [5.778, 1.642, 21.096], [7.421, 4.47, 11.853], [3.527, 6.972, 24.345], [3.524, 3.472, 24.344], [8.018, 1.75, 15.796], [10.021, 6.971, 22.754], [4.824, 8.722, 24.717], [0.467, 1.803, 21.199], [2.381, 5.222, 24.766], [9.798, 10.474, 18.832], [7.664, 0.143, 17.07], [8.78, 6.973, 24.345], [7.634, 8.729, 24.771], [7.583, 0.512, 14.305], [2.466, 4.45, 19.699], [0.961, 5.09, 21.063], [4.773, 6.973, 22.76], [10.076, 5.221, 24.71], [4.773, 3.473, 22.762], [2.053, 3.474, 22.949], [10.076, 8.718, 24.713], [6.51, 5.172, 21.201], [0.264, 7.601, 18.257], [4.037, 5.216, 20.672], [9.841, 1.838, 16.534], [8.847, 9.047, 17.814], [6.843, 8.26, 17.468], [7.302, 6.976, 22.961], [4.055, 0.6, 20.648], [4.188, 7.343, 20.665], [2.088, 0.378, 19.488], [6.102, 8.152, 20.971], [3.582, 9.165, 20.796], [8.854, 8.127, 19.86], [8.59, 3.286, 14.282], [4.874, 3.616, 16.552], [2.276, 6.746, 19.688], [9.582, 8.567, 16.09], [9.71, 7.685, 14.07], [4.972, 6.665, 14.236], [1.916, 4.508, 13.878], [5.508, 10.015, 16.499], [9.05, 5.947, 10.551], [5.577, 5.932, 16.582], [3.24, 7.138, 15.528], [2.695, 4.778, 17.73], [6.038, 10.23, 12.316], [6.022, 4.314, 14.224], [2.379, 7.336, 17.414], [4.635, 7.369, 18.587], [0.781, 8.677, 21.119], [9.359, 5.805, 12.741], [3.544, 4.492, 14.623], [7.698, 4.655, 13.58], [8.609, 0.347, 11.896], [5.682, 3.788, 18.65], [1.404, 3.499, 12.409], [1.412, 0.835, 12.607], [5.471, 8.671, 14.863], [7.255, 3.438, 16.664]]}, "structure_after_r2SCAN": {"cell_angstrom": [10.5, 10.5, 30.0], "elements": "Si O Si Si Si O O O O Si O O Si O O O O O Si O O Si O O Si Si O Si O Si O O O O Si O O Si O Si O O O Si Si O Si Si Si O Si O O O Si O O O O O O O O Si O O O O O Si O O Hf O Hf O O O O O O Hf O O O Hf Hf O Hf O O Hf Hf Hf O O Hf O Hf O O Hf Hf Hf O Hf O O O Hf O O Hf Hf Hf O O O O O O Hf O O Hf O O O O O O O O O O Hf O O Hf Hf O O O O O Th O O Th Th Mo Th Th O O O O O Th O O O O Mo O O O O O O", "tags": "00001001110001000001110011011001110110111000011011000011100110111100100022121212221221212222211121112112212222112212212112211122222111111211111111111111111111111111111111", "positions_angstrom": [[8.664, 9.329, 6.222], [10.185, 8.838, 6.162], [7.684, 6.596, 6.076], [7.259, 2.282, 8.501], [4.977, 9.256, 11.718], [2.057, 10.131, 6.144], [5.978, 1.662, 7.708], [0.349, 4.955, 9.849], [5.108, 0.362, 18.353], [2.812, 2.39, 9.047], [9.453, 3.037, 5.229], [3.985, 9.291, 7.619], [4.941, 5.082, 6.249], [10.152, 10.384, 9.513], [10.035, 4.465, 7.478], [1.264, 8.725, 8.207], [8.048, 9.364, 7.742], [1.68, 3.224, 8.275], [7.469, 8.053, 8.542], [3.081, 5.8, 12.015], [3.614, 7.348, 9.667], [2.077, 9.911, 12.268], [6.226, 5.941, 5.732], [8.746, 0.332, 5.612], [5.262, 4.376, 9.169], [4.093, 6.482, 10.965], [8.416, 2.32, 7.386], [9.278, 0.881, 10.457], [4.185, 3.199, 9.275], [5.539, 1.998, 6.162], [4.389, 0.881, 5.892], [8.502, 8.207, 12.785], [10.597, 7.827, 10.386], [7.952, 1.482, 9.722], [3.386, 0.126, 6.933], [2.342, 2.019, 10.522], [8.38, 5.992, 14.641], [2.026, 5.938, 6.096], [1.738, 6.14, 14.47], [3.522, 0.306, 17.762], [6.767, 3.738, 9.074], [6.88, 1.986, 5.239], [7.811, 8.13, 5.474], [4.512, 8.522, 8.92], [0.859, 4.606, 8.392], [10.247, 2.086, 11.018], [1.238, 2.164, 11.673], [1.22, 8.806, 6.586], [7.904, 9.722, 12.784], [5.167, 5.363, 10.454], [9.922, 4.499, 5.849], [8.8, 5.603, 5.453], [1.813, 5.718, 7.697], [5.887, 7.891, 8.401], [6.687, 6.689, 17.59], [1.941, 3.612, 14.993], [4.99, 7.573, 11.893], [4.932, 5.23, 7.852], [3.539, 5.602, 5.63], [1.893, 9.666, 10.665], [3.695, 9.799, 12.527], [0.9, 5.006, 5.332], [4.865, 9.561, 10.136], [0.708, 9.133, 9.685], [7.878, 7.86, 10.049], [7.743, 5.908, 18.557], [4.967, 3.49, 5.938], [1.839, 7.519, 5.843], [1.284, 8.85, 13.158], [8.409, 1.913, 5.815], [7.998, 6.759, 7.69], [3.024, 1.074, 8.176], [6.87, 5.015, 22.974], [7.982, 3.265, 22.684], [1.023, 10.3, 20.178], [10.703, 10.263, 22.486], [6.105, 1.35, 15.621], [8.312, 1.516, 24.498], [9.032, 2.846, 19.431], [5.503, 1.513, 24.45], [10.702, 3.258, 22.482], [4.206, 10.262, 24.073], [1.487, 3.142, 18.838], [2.733, 10.262, 22.681], [7.983, 10.267, 22.684], [1.301, 2.892, 16.766], [1.618, 1.512, 22.963], [3.587, 9.435, 16.901], [1.62, 8.512, 22.966], [3.061, 8.513, 24.495], [3.061, 1.515, 24.489], [9.458, 3.262, 24.071], [1.62, 5.011, 22.964], [6.018, 3.375, 20.284], [4.15, 2.483, 19.995], [9.886, 5.321, 19.99], [6.871, 8.517, 22.972], [3.104, 1.659, 16.993], [8.303, 6.604, 20.453], [10.346, 4.254, 17.091], [5.454, 10.265, 22.49], [0.921, 6.804, 19.886], [8.603, 4.057, 17.966], [9.457, 10.265, 24.073], [8.314, 5.014, 24.5], [10.692, 3.361, 20.352], [10.755, 1.513, 24.442], [5.504, 5.014, 24.448], [2.732, 6.762, 22.682], [6.867, 1.516, 22.973], [6.458, 1.439, 20.826], [7.705, 4.776, 11.928], [4.206, 6.762, 24.074], [4.204, 3.262, 24.073], [8.742, 1.409, 15.524], [10.7, 6.761, 22.482], [5.504, 8.512, 24.445], [1.18, 1.613, 20.928], [3.061, 5.012, 24.494], [10.449, 10.354, 18.642], [8.273, -0.022, 16.942], [9.46, 6.763, 24.074], [8.314, 8.519, 24.499], [8.143, -0.029, 14.214], [3.153, 4.259, 19.379], [1.678, 4.875, 20.801], [5.453, 6.763, 22.489], [10.756, 5.011, 24.439], [5.453, 3.263, 22.49], [2.733, 3.264, 22.677], [10.756, 8.508, 24.442], [7.199, 4.943, 20.944], [0.91, 7.407, 18.003], [4.728, 5.014, 20.38], [10.596, 1.525, 16.117], [9.484, 8.908, 17.686], [7.529, 8.044, 17.283], [7.982, 6.766, 22.689], [4.751, 0.404, 20.338], [4.864, 7.146, 20.378], [2.761, 0.158, 19.217], [6.788, 7.914, 20.69], [4.262, 8.967, 20.547], [9.541, 7.949, 19.664], [9.137, 2.91, 13.944], [5.555, 3.371, 16.203], [2.945, 6.531, 19.367], [10.235, 8.558, 15.951], [10.245, 7.529, 14.046], [5.859, 6.473, 14.079], [2.434, 4.721, 13.639], [6.184, 9.759, 16.224], [9.221, 6.191, 10.678], [6.306, 5.698, 16.381], [4.213, 7.12, 15.317], [3.393, 4.632, 17.42], [6.33, 9.815, 12.349], [6.726, 4.146, 14.252], [3.006, 7.077, 17.046], [5.312, 7.159, 18.33], [1.476, 8.472, 20.864], [9.975, 5.5, 12.792], [4.155, 4.527, 14.115], [8.448, 4.5, 13.536], [8.758, 0.086, 11.731], [6.355, 3.554, 18.346], [1.529, 3.586, 12.431], [1.544, 0.909, 12.656], [6.514, 8.371, 14.638], [7.936, 3.018, 16.426]]}, "run_times": ["melt and quench of 2 cells with the learned potential PET-MAD, 64 runs (170 atoms): 2,316 to 6,025 s each on 4 vCPUs (AMD EPYC, Intel Xeon).", "r²SCAN relaxation, 127 runs (170 atoms): 137 to 1,621 s each on 16 vCPUs (AMD EPYC, Intel Xeon).", "HSE06 single point, 4 runs (170 atoms): 528 to 2,302 s each on 16 vCPUs (AMD EPYC, Intel Xeon)."]}